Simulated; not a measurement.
{"formula": "GeSiS3", "space_group": "P2_1/c", "property": "surface energy and band edges", "of": {"face": "(0 1 0)", "termination": "S, with Ge at 0.14 Å beneath it as cut"}, "method": {"name": "r²SCAN+rVV10 on a slab, with HSE06 for the band edges that are marked so", "program": "dft", "known_error": "In our tests on ten faces, ionisation energies were on average 0.4 eV off in HSE06 and 0.8 in r²SCAN, and up to 1.1 and 1.7 too low (MgO), and seven faces' affinities 0.3 and 0.4 eV off on average, and up to 0.9 and 1.2; the surface energy is untested."}, "notes": ["Layers, chains or molecules can stay where the learned potential left them, with forces under the limit, so the outer atoms' moves are unsure.", "The cut breaks 9.0 Ge–S (2.43 to 2.60 Å) bonds per nm², for the two new faces together.", "The slab is bare and stoichiometric. A learned potential (PET-OMat) chose its cut and starting positions, from which r²SCAN+rVV10 relaxed it, with its middle held. A reconstruction may have been missed.", "The remaining notes are on the crystal's structure and ground state.", "The gap in r²SCAN+rVV10 is typically 20 to 30% too narrow, by our tests."], "caution": "Some of these results are doubtful; see the notes after them.", "values": {"surface_energy_J_per_m2": 0.27, "ionisation_energy_eV": 6.39, "electron_affinity_eV": 4.06, "ionisation_energy_hse06_eV": 6.67, "electron_affinity_hse06_eV": 3.77, "gap_at_face_eV": 2.33, "tensile_surface_stress_averaged_over_directions_N_per_m": -0.2, "outer_atoms_move_out_from_slab_middle_A": {"S": -0.06}}, "structure": {"cell": {"a": 7.05, "b": 10.491, "c": 6.562, "beta": 107.14}, "sites": [["Ge", "4e", 0.1244, 0.0429, 0.2774], ["Si", "4e", 0.3083, 0.7245, 0.4861], ["S", "4e", 0.0492, 0.664, 0.9], ["S", "4e", 0.2169, 0.5296, 0.4398], ["S", "4e", 0.5084, 0.7355, 0.8039]], "relaxed_in": "r²SCAN+rVV10", "starting_structure": "a calculated one from the Alexandria database", "slab": {"atoms": 60, "thickness_A": 31.5, "surface_cell": {"a": 6.56, "b": 7.05, "gamma": 107.1}}}, "ground_state": {"method": "r²SCAN+rVV10", "program": "dft", "energy_above_hull_meV_per_atom": 26, "magnetic_order": "none"}, "notes_on_the_results": {"notes": ["Relaxing moves Ge atoms by up to 1.0 Å, so the values are of a face that has rearranged, and may no longer end as it was cut."]}, "run_times": {"this_property": ["The learned potential PET-OMat, first guess at the structure, which DFT may not use (20 atoms): 10 s on 4 vCPUs (AMD EPYC).", "The learned potential PET-OMat, screening and relaxations of candidate slabs, 3 runs (at most 128 atoms): from 76 s (1 face) to 9.5 min (14 faces) on 16 vCPUs, summing to 12 min.", "r²SCAN+rVV10 relaxation in a fixed cell (40 atoms, 6 k-points, cell with vacuum, 5 steps): 4 s on one H100 GPU.", "r²SCAN+rVV10 single point, 2 runs: 10 s (20 atoms, 32 k-points) and 30 s (40 atoms, 8 k-points, cell with vacuum) on 4 vCPUs.", "r²SCAN+rVV10 relaxation in a fixed cell, 5 runs (cell with vacuum): from 16 s (40 atoms, 9 k-points, 8 steps) to 1.9 min (60 atoms, 6 k-points, 7 steps) on 16 vCPUs, summing to 3.5 min.", "r²SCAN+rVV10 single point, 4 runs: from 24 s (20 atoms, 36 k-points) to 56 s (60 atoms, 8 k-points, cell with vacuum) on 4 vCPUs (Intel Xeon), summing to 2.8 min.", "r²SCAN+rVV10 single point, 6 runs: from 12 s (40 atoms, 12 k-points, cell with vacuum) to 36 s (60 atoms, 8 k-points, cell with vacuum) on 16 vCPUs, summing to 1.9 min.", "r²SCAN+rVV10 single point with band energies, 3 runs (60 atoms, cell with vacuum): from 27 s (12 k-points, bands at 20 k-points) to 68 s (8 k-points, bands at 14 k-points) on 16 vCPUs, summing to 2.1 min.", "r²SCAN+rVV10 single point with band energies, 2 runs (20 atoms, bands at 1 k-point): 15 s (20 k-points) and 21 s (24 k-points) on 4 vCPUs (Intel Xeon).", "HSE06 single point with band energies (20 atoms, 24 k-points, bands at 2 k-points): 39 s on 16 vCPUs (Intel Xeon).", "HSE06 single point, 3 runs (40 atoms, cell with vacuum): from 20 s to 50 s (both of those: 4 k-points) on 16 vCPUs, summing to 90 s.", "Together these used 6.1 vCPU-hours and 4 s of an H100.", "These runs were for 3 cuts of its faces together."]}}